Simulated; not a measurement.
{"formula": "BaYAgF6", "space_group": "P-31c", "property": "band gap under pressure", "method": {"name": "r²SCAN, from cells of slightly less and more volume with the shape and atoms relaxed, at 0 K", "program": "dft", "known_error": "In our tests of r²SCAN on nine mostly stiff crystals without moments, the gap's dE/d ln V was on average 1.0 eV from the measured one and its dE/dP 7 meV per GPa, though a soft crystal's error per GPa can be many times that."}, "notes": ["The remaining notes are on the crystal's structure and ground state.", "r²SCAN puts Cu's and Ag's filled d levels too high, so such a compound's gap is typically 1 to 2 eV too narrow, and can close."], "caution": "Some of these results are doubtful; see the notes after them.", "values": {"gap_slope_with_pressure_meV_per_GPa": -19.3, "gap_slope_with_log_volume_eV": 0.88, "least_direct_gap_slope_with_log_volume_eV": 0.88, "hydrostatic_bulk_modulus_GPa": 45.5}, "structure": {"cell": {"a": 6.034, "c": 11.057}, "sites": [["Ag", "2c", "1/3", "2/3", 0.25], ["Ba", "2b", 0, 0, 0], ["Y", "2d", "2/3", "1/3", 0.25], ["F", "12i", 0.0359, 0.3664, 0.6393]], "relaxed_in": "r²SCAN", "starting_structure": "a calculated one from the Alexandria database"}, "ground_state": {"method": "r²SCAN", "program": "dft", "energy_above_hull_meV_per_atom": 131, "band_gap_eV": 3.65, "magnetic_order": "none"}, "notes_on_the_results": {"notes": ["With 2% less and more volume (steps of 0.02 in ln V), and the shape and atoms relaxed, the pressure changes by +0.94 and −0.89 GPa, which is a bulk modulus of 45.5 GPa. Each 1% of volume changes a by 0.12% and c by 0.76%.", "The r²SCAN gap changes by −18 meV when squeezed and by +17 meV when stretched, so dE/d ln V is 0.88 eV and dE/dP is −19.3 meV per GPa.", "The gap stays direct, so the least direct gap has nearly the same slope.", "A slope of under 1 eV in the volume is within the method's error, so even its sign is unsure."]}, "run_times": {"this_property": ["r²SCAN relaxation in a fixed cell, 7 runs (18 atoms, 144 k-points): from 9 s (1 step) to 18 s (4 steps) on 16 vCPUs (AMD EPYC), summing to 94 s.", "r²SCAN single point with band energies (18 atoms, 48 k-points, bands at 30 k-points): 8 s on 16 vCPUs (AMD EPYC).", "r²SCAN single point with band energies, 2 runs (18 atoms, 32 k-points, bands at 30 k-points): 17 to 18 s each on 4 vCPUs (AMD EPYC).", "Together these used 30 vCPU-minutes."]}}